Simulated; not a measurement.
{"formula": "AgCuHgF6", "space_group": "P4_2nm", "property": "magnetic ground state among collinear orders", "method": {"name": "r²SCAN", "program": "dft", "known_error": "On insulators without a U in our tests, it told rightly whether a magnet has a net moment or is an antiferromagnet in 124 of 135, missed measured ordered moments by 0.4 μB on average, and gave an order to 9 of 22 that really have none. Its competing phases and elements may have used any of our builds. Put on one zero, their energies agreed within 0.13 meV per atom in nine of ten, but about one magnetic run in fifty ended in another state."}, "notes": ["The moments are spins alone, and a site's is that within a sphere whose radius is about 0.4 of its atom's shortest bond.", "A label such as F1 counts that element's sites, in the structure's order.", "The values with spin–orbit coupling rest on a further run, with no atom moved and the spins started along c. All the others leave it out."], "caution": "Some of these results are doubtful; see the notes after them.", "structure": {"cell": {"a": 4.99, "c": 10.2}, "sites": [["Ag", "2a", 0, 0, 0], ["Cu", "2a", 0, 0, 0.3372], ["Hg", "2a", 0, 0, 0.6717], ["F", "4c", 0.184, 0.184, 0.1943], ["F", "4c", 0.1834, 0.1834, 0.4783], ["F", "4c", 0.23, 0.23, 0.836]], "relaxed_in": "r²SCAN", "starting_structure": "a calculated one from the Alexandria database"}, "values": {"magnetic_order": "ferromagnetic", "kind_of_order_is_decided_in_this_method": true, "net_moment_μB_per_formula_unit": 2.0, "magnetisation_T": 0.18, "site_moments_μB": {"Ag": 0.27, "Cu": 1.06, "F1": 0.09, "F2": 0.12, "F3": 0.11}, "with_spin_orbit": {"sizes_of_spin_moments_μB": {"Ag": 0.27, "Cu": 1.05}, "net_spin_moment_μB_per_formula_unit": 1.99}, "without_it_on_the_same_k_points": {"sizes_of_spin_moments_μB": {"Ag": 0.27, "Cu": 1.06}, "net_spin_moment_μB_per_formula_unit": 2.0}, "list_of_orders": [{"order": "parallel spins", "energy_meV_per_magnetic_atom": 0}, {"order": "spins opposed in all of the Cu–Cu pairs at 4.99 Å and half at 6.20 Å", "energy_meV_per_magnetic_atom": 3.2}, {"order": "spins opposed in half of the Cu–Cu pairs at 4.99 Å and half at 6.20 Å", "energy_meV_per_magnetic_atom": 3.7}, {"order": "spins opposed in none of the Cu–Cu pairs at 4.99 Å and half at 6.20 Å", "energy_meV_per_magnetic_atom": 6.8}]}, "ground_state": {"method": "r²SCAN", "program": "dft", "energy_above_hull_meV_per_atom": 32}, "notes_on_the_results": {"notes": ["By their coarse meshes of k-points, the list's energies can be several meV off.", "This is the lowest state found from eight collinear starts. The list's distances and energies, per Cu, are from rougher runs with fewer k-points, on the structure relaxed from parallel spins. With the full k-points, and relaxed only where that promised a gain, the best other state of short period lies 4.6 meV per Cu higher. An order that turns over less often, as with two layers up and two down, or unevenly, as with one spin in four, lies closer to parallel spins, at +3.2 meV per Cu with the full k-points, but isn't counted as the best other state. At least one more order whose period is longer than the shortest in its direction lies closer too, and isn't counted either. The list leaves out further states, from +13.0 up.", "Without a U, the gap in r²SCAN of a compound with moments on an open d shell can be several times too narrow."]}}